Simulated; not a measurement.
{"formula": "MgV2O6", "space_group": "Pbcn", "property": "point defect", "of": {"defect": "Li on Mg's site"}, "method": {"name": "HSE06 supercell at one k-point, with the atoms held where r²SCAN left them after a search in PBEsol, and corrected for its size", "program": "VASP 6.6.1, with our DFT code for the band gap and the permittivities, and pydefect 0.10.1 for the correction", "known_error": "Only two deep acceptors' levels were checked, which were 0.06 and 0.13 eV deeper than measured; it binds localised holes less deeply than our study in r²SCAN, by up to 2 eV in the widest gaps."}, "notes": ["Charges from +1 to −1 were calculated, in a supercell of 144 atoms whose images lie 11.1 Å apart. There, at one mean-value k-point, away from Γ, VASP relaxed eight defect structures with PBEsol, and then, with r²SCAN, the best at each charge that the defect held. A relaxation stops, often at its first step in the second functional, once it is predicted to gain under 4 meV more in the first or 8 meV in the second, and that gain is counted. One that runs out of steps may have up to 50 meV left. The size correction (after Kumagai and Oba) uses a static permittivity of 17 to 29 by axis.", "This Li has no valence electron left to give once the defect's charge is −1, so at +1 the further holes are on the host's atoms, some of which may have formed a new bond. Only the nearest neighbours are listed, so longer bonds may be left out.", "In such a compound of V, HSE06's gap may be too wide as well as too narrow, and the levels' depths err with it.", "The remaining notes are on the crystal's structure and ground state.", "A real form can lie above another if it is made at high pressure or temperature. DFT can also misrank two forms, as r²SCAN puts rutile above anatase, and hcp Co above bcc.", "In our tests on thirteen oxides of pentavalent V, the gap in r²SCAN was from 13% narrower than the measured one to 30% wider, and more often wider."], "caution": "Some of these results are doubtful; see the notes after them.", "structure": {"cell": {"a": 13.548, "b": 5.57, "c": 4.8}, "sites": [["Mg", "4c", 0, 0.1825, 0.25], ["V", "8d", 0.1624, 0.3154, 0.7452], ["O", "8d", 0.0837, 0.1219, 0.6022], ["O", "8d", 0.0986, 0.401, 0.0476], ["O", "8d", 0.2464, 0.3617, 0.4021]], "relaxed_in": "r²SCAN", "starting_structure": "a calculated one from the Materials Project"}, "values": {"host_band_gap_eV": 3.56, "stable_charges": null, "transition_levels": [{"charges": "+1/-1", "above_valence_band_eV": null, "below_conduction_band_eV": null}]}, "ground_state": {"method": "r²SCAN", "program": "our DFT code", "energy_above_hull_meV_per_atom": 21, "magnetic_order": "none"}, "notes_on_the_results": {"notes": ["VASP then ran HSE06 on three of the defect's structures and on the perfect cell, with the atoms held. Those are the states that were stable in r²SCAN or might become so, and the hybrid hasn't tested any other charge. The valence-band top is the perfect cell's highest level, moved by r²SCAN's step from its k-point to the true top, and the gap of 3.6 eV is HSE06's by our DFT code.", "The study in r²SCAN has these doubts. At a charge of +1, but for the move of the valence-band top to HSE06's, holes are bound hardly more deeply than in the perfect crystal, if at all, and may lie on the host. So that charge isn't counted. The charge 0 misses being stable by 0.25 eV. But its hole is taken to move with the valence-band top from r²SCAN to HSE06, which adds 0.63 eV, while those at +1 aren't, in much the same structure. So it may be stable, and its energy and levels aren't settled. Whether a charge more positive than 0 is stable isn't known, since that turns on an energy that this method can't give. The hybrid ran only on its structures, so a level beside a charge of +1 isn't settled here either.", "As the Fermi level rises through the gap, the defect's charge seems to go from +1 to −1. (+1/−1) isn't settled, and came out 0.92 eV above the valence-band top and 2.65 eV below the conduction-band bottom. It takes more than one electron at once (negative U), and there the charge 0 lies 0.30 eV higher.", "Counting from the valence-band top, the study from r²SCAN's energies, in the same gap, has (+1/−1) at 0.74 eV. Not all of that study's levels are settled.", "At a charge of −1, it has 6 O at 2.05 to 2.20 Å, where Mg had 6 O at 2.05 to 2.16 Å. At a charge of +1, it has 6 O at 2.01 to 2.24 Å, where Mg had 6 O at 2.05 to 2.16 Å, and one O atom has moved 1.0 Å off its site.", "At a charge of +1, HSE06 leaves a force of 1.4 eV/Å, net of any in the perfect cell, on an atom, so that state might gain up to some tenths of an eV by relaxing.", "The remaining notes are on the crystal's structure and ground state.", "The crystal lies 21 meV per atom above another structure of this formula, one built by analogy with a form of NiV₂O₆, in space group C2/c.", "Another structure of this formula, a measured one (COD 1522587) in space group C2/m, lies 8 meV per atom below the crystal."]}, "run_times": {"this_property": ["Our DFT code, r²SCAN single point (36 atoms, 24 k-points): 20 s on 4 vCPUs (AMD EPYC).", "Our DFT code, HSE06 single point with band energies (36 atoms, 24 k-points, bands at 2 k-points): 2.7 min on 16 vCPUs (AMD EPYC).", "Our DFT code, r²SCAN single point with band energies (36 atoms, 64 k-points, bands at 4 k-points): 12 s on 16 vCPUs (AMD EPYC).", "Our DFT code, r²SCAN DFPT Γ-point phonons, permittivity and Born charges with their ground state (36 atoms, 40 k-points, further k-points of its own for the field's response): 2.1 min on 16 vCPUs (AMD EPYC).", "pydefect, finite-size charge corrections, 17 runs: 3 to 8 s each on 4 vCPUs (AMD EPYC), summing to 64 s.", "Its runs, timed or not, include those on the perfect crystal, and the semilocal search for the defect's structures."]}}